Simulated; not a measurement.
{"formula": "Cs2NaTiF6", "space_group": "C2/m", "property": "effective masses", "method": {"name": "r²SCAN+U without spin–orbit coupling or phonons, as the bare bands' conductivity masses, averaged over each edge's carriers at 300 K", "program": "The DFT code and BoltzTraP2 26.3.1"}, "notes": ["A carrier's mass is the harmonic mean over directions.", "The distance to the next band is the least at one k-point, among the states within 0.1 eV of the edge.", "A density-of-states mass is that of one band with both spins which would hold as many carriers.", "The moments are held in their order, which a real crystal may have lost at 300 K. Another order, even of nearly the same energy, can halve or double a heavy mass.", "Values are capped at 50 mₑ. A heavier mass is only rough, and the interpolation's noise can make it far too light.", "These masses can depend strongly on the U, and with the same U two codes differed by a quarter in one of our tests. Real carriers in such a crystal may hop as small polarons, which are left out.", "Coordinates of k are in the reciprocal axes of the conventional cell.", "The remaining notes are on the crystal's structure and ground state.", "In our tests on five chlorides and bromides, the gap in r²SCAN with a U was up to 1.5 eV too narrow. We have tested no fluoride, whose gap may be several eV too narrow.", "r²SCAN+U can choose the wrong magnetic order, or give one to a crystal that really has none.", "A U can give moments to a compound with one d electron that really has none, as it does the metal SrVO₃, and VO₂, whose ions really pair.", "With a U, an order of the d orbitals can distort a crystal far more than it really does."], "caution": "Some of these results are doubtful; see the notes after them.", "values": {"electron_mass_mₑ": "over 50", "electron_masses_by_direction_mₑ": {"along b": 41, "at 3° from a": "over 50", "at 3° from the normal to the ab plane": "over 50"}, "electron_density_of_states_mass_mₑ": 17, "effective_density_of_conduction_states_at_300_K_per_cm3": 1.7e+21, "conduction_bottom_at": "zone-boundary point k = (1, 0, 0)", "distance_to_the_next_conduction_band_of_its_spin_eV": 0.0, "distance_to_the_conduction_bottom_of_the_other_spin_eV": 0.65, "hole_mass_mₑ": "over 50", "hole_masses_by_direction_mₑ": {"along a": "over 50", "along b": "over 50", "normal to the ab plane": "over 50"}, "hole_density_of_states_mass_mₑ": 13, "effective_density_of_valence_states_at_300_K_per_cm3": 1.2e+21, "valence_top_at": "zone-boundary point k = (1, 0, 0)", "distance_to_the_next_valence_band_of_its_spin_eV": 0.07, "distance_to_the_valence_top_of_the_other_spin_eV": "over 3"}, "structure": {"cell": {"a": 10.914, "b": 6.316, "c": 10.804, "beta": 109.77}, "sites": [["Cs", "4i", 0.1311, 0, 0.3817], ["Cs", "4i", 0.2797, 0, 0.8464], ["Na", "4i", 0.406, 0, 0.2096], ["Ti", "2a", 0, 0, 0], ["Ti", "2d", 0, 0.5, 0.5], ["F", "4i", 0.1903, 0, 0.1109], ["F", "4i", 0.3935, 0, 0.6194], ["F", "8j", 0.037, 0.2274, 0.8918], ["F", "8j", 0.1073, 0.28, 0.6159]], "relaxed_in": "r²SCAN+U (U = 1.4 eV on Ti)", "starting_structure": "a calculated one from the Materials Project"}, "ground_state": {"method": "r²SCAN+U", "program": "dft", "energy_above_hull_meV_per_atom": 0, "magnetic_order": "ferromagnetic", "kind_of_order_is_decided_in_this_method": false}, "notes_on_the_results": {"notes": ["Electrons, whose edge lies at the zone-boundary point k = (1, 0, 0): 41.0 mₑ along b, 160 at 3° from a and 450 at 3° from the normal to the ab plane, with a harmonic mean of 91. Their density-of-states mass, that of one band with both spins which would hold as many carriers as all their valleys do, is 16.7 mₑ. At the edge's own wavevector, the next band of its spin lies 0.06 eV higher. Among the states within 0.1 eV of the edge, that vertical distance falls to zero. The other spin's edge lies about 0.65 eV higher.", "Holes, whose edge lies at the zone-boundary point k = (1, 0, 0): 52 mₑ along a, 130 along b and 2000 normal to the ab plane, with a harmonic mean of 110. Their density-of-states mass, that of one band with both spins which would hold as many carriers as all their valleys do, is 13.1 mₑ. At the edge's own wavevector, the next band of its spin lies 0.08 eV lower. Among the states within 0.1 eV of the edge, that vertical distance falls to about 0.07 eV. The other spin's edge lies about 4.59 eV lower.", "The remaining notes are on the crystal's structure and ground state.", "The crystal's relaxation began in space group R-3m with 20 atoms in the primitive cell, and didn't keep that symmetry.", "The magnetic order is undecided, since the lowest states are too close to rank with confidence."], "on_the_method": {"known_error": "We have no test on magnets or on bands as narrow as its electrons' and holes', whose masses depend strongly on the functional and the U, and whose real carriers often hop as small polarons."}}, "run_times": {"this_property": ["r²SCAN+U single point with band energies, 4 runs (20 atoms, 108 k-points, spin-polarised): from 19 s (bands at 24 k-points) to 1.8 min (bands at 320 k-points) on 16 vCPUs (AMD EPYC), summing to 3.6 min.", "BoltzTraP2, band interpolation and Boltzmann transport (20 atoms, 6 bands, 48 irreducible k-points): 3 s on 4 vCPUs (AMD EPYC).", "Together these used 58 vCPU-minutes."]}}